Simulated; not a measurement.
{"formula": "CuP4N7", "space_group": "Pmn2_1", "property": "band gap", "method": {"name": "HSE06, without phonons or spin–orbit coupling, but for the values that name the coupling", "program": "dft"}, "notes": ["HSE06's band edges were sought on its k-mesh, at points where the ground state's bands lie at or near their edges, and where its own levels pointed to a narrower gap. So a place that symmetry doesn't fix is usually taken from those bands, and is only rough.", "Coordinates of k are in the reciprocal axes of the conventional cell."], "structure": {"cell": {"a": 12.076, "b": 4.962, "c": 4.647}, "sites": [["Cu", "2a", 0, 0.1624, 0], ["P", "4b", 0.1197, 0.6686, 0.0815], ["P", "4b", 0.2491, 0.8242, 0.553], ["N", "2a", 0, 0.7665, 0.9732], ["N", "4b", 0.1384, 0.7311, 0.4125], ["N", "4b", 0.1413, 0.3553, 1.0002], ["N", "4b", 0.2179, 0.8693, 0.9096]], "relaxed_in": "r²SCAN", "starting_structure": "a calculated one from the Alexandria database"}, "values": {"band_gap_eV": 4.46, "gap_type": "indirect, but nearly direct", "valence_top_at": "zone-boundary point k = (0, 0.5, 0)", "conduction_bottom_at": "near k = (0, 0.5, 0.3)", "least_direct_gap_eV": 4.47, "least_direct_gap_at": "near k = (0, 0.5, 0.3)", "band_gap_with_spin_orbit_eV": 4.45}, "ground_state": {"method": "r²SCAN", "program": "dft", "energy_above_hull_meV_per_atom": 22, "band_gap_eV": 3.18, "magnetic_order": "none"}, "notes_on_the_results": {"notes": ["The gap with spin–orbit coupling is HSE06's, less the 0.01 eV that the coupling takes from the gap in r²SCAN on this structure."], "on_the_method": {"known_error": "In our tests on crystals other than halides to which it gave 4 to 6 eV, HSE06 missed 14 measured band gaps by 0.4 eV on average, nearly always too narrow, and 28 edges of absorption by as much, either way."}}, "run_times": {"this_property": ["HSE06 single point with band energies (24 atoms, 18 k-points, bands at 8 k-points): 36 s on 16 vCPUs (AMD EPYC).", "r²SCAN+SOC single point with band energies (24 atoms, 32 k-points, with a search for the band edges over many further k-points): 83 s on 16 vCPUs (AMD EPYC).", "Together these used 32 vCPU-minutes.", "Of these, the runs added for a study of the band edges with spin–orbit coupling (methods run: r²SCAN+SOC) used 22 vCPU-minutes.", "A calculation may also rest on runs that weren't added for it."]}}